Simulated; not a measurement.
{"formula": "UO3", "space_group": "P2_12_12_1", "property": "relaxed structure and formation energy", "method": {"name": "r²SCAN", "program": "dft", "known_error": "On compounds of Pa to Cm in our tests, with or without rVV10, it missed over 50 measured formation enthalpies by 0.07 to 0.08 eV per atom and 147 volumes by 2.2% on average."}, "notes": ["A learned potential took the relaxation's first steps, and DFT finished it. No distortion of lower symmetry was looked for, except any that an order of spins or orbitals brings, so the crystal may be unstable against one.", "The values with spin–orbit coupling rest on a further run, with no atom moved. All the others leave it out. With Pa to Cm we haven't tested the coupling's effect on the formation energy against measurement, and it can differ much between functionals and between programs.", "The hull is built from a list of measured and predicted phases of these elements, in the same method. Most of those were relaxed by a learned potential and then loosely by DFT, which in a few left the potential's cell as it was.", "In our tests the cohesive energies of Th to Cm missed by up to 1 eV per atom.", "A label such as O1 counts that element's sites, in the structure's order.", "The measured crystal that matches it was made under high pressure, and may be only metastable at normal pressure.", "The formation energy is relative to α-U and O₂ molecules.", "A real form can lie above another if it is made at high pressure or temperature. DFT can also misrank two forms, as r²SCAN puts rutile above anatase, and hcp Co above bcc.", "Uranium has no stable isotope, so this crystal is radioactive.", "Where empty 5f levels set the gap, that in r²SCAN can be far narrower than a hybrid functional's, and we haven't tested it against measurement.", "With spin–orbit coupling a gap in r²SCAN is usually too narrow, so it needn't be nearer the real one than the gap without."], "structure": {"cell": {"a": 5.242, "b": 5.485, "c": 7.507}, "sites": [["U", "4a", 0.2168, 0.1205, 0.1836], ["O", "4a", 0.0391, 0.8608, 0.0909], ["O", "4a", 0.0773, 0.6167, 0.7477], ["O", "4a", 0.0857, 0.8688, 0.426]], "relaxed_in": "r²SCAN", "before_relaxation": {"source": "a measured one from the Crystallography Open Database", "space_group": "P2_12_12_1", "cell": {"a": 5.224, "b": 5.466, "c": 7.511}, "sites": [["U", "4a", 0.215, 0.1171, 0.1801], ["O", "4a", 0.0376, 0.8628, 0.0896], ["O", "4a", 0.0784, 0.6237, 0.7447], ["O", "4a", 0.0846, 0.8676, 0.4235]]}}, "values": {"formation_energy_eV_per_atom": -3.218, "energy_above_hull_meV_per_atom": 22, "cohesive_energy_eV_per_atom": 6.71, "band_gap_eV": 2.29, "gap_is_direct": false, "least_direct_gap_eV": 2.31, "density_g_per_cm3": 8.8, "volume_Å3_per_atom": 13.49, "magnetic_order": "none", "formation_energy_with_spin_orbit_eV_per_atom": -3.258, "band_gap_with_spin_orbit_eV": 1.82, "least_direct_gap_with_spin_orbit_eV": 1.82, "dimensions_of_bonding": 3, "is_polar": false, "nearest_neighbours_Å": {"U–O": 1.84}, "neighbours": {"U": "7 O (2 at 1.84 to 1.86 and 5 at 2.19 to 2.53 Å, the nearest two 172° apart) [1 more O at 3.32 Å]", "O1": "2 U at 1.84 and 2.53 Å (115° apart)", "O2": "2 U at 1.86 and 2.35 Å (162° apart)", "O3": "3 U (1 at 2.19, 1 at 2.25 and 1 at 2.39 Å)"}, "shortest_distances_of_other_pairs_Å": {"U–U": 3.7}, "lowest_mixture_of_other_formulas": [{"formula": "U3O8", "space_group": "Cmcm", "share_of_atoms": 0.917, "formation_energy_eV_per_atom": -3.439}, {"formula": "O2", "space_group": "C2/m", "share_of_atoms": 0.083, "formation_energy_eV_per_atom": -0.028, "structure_is_from": "the Materials Project"}], "energy_above_that_mixture_meV_per_atom": -63}, "measured": ["Measured at an unlisted temperature: a = 5.224 Å, b = 5.466 Å and c = 7.511 Å (Siegel et al., Acta Crystallographica 20, 292, 1966; COD 2310485). That crystal was made under high pressure. The relaxed volume is 0.6% larger. In the measured cell, the relaxed fractional coordinates put every atom within 0.05 Å of its measured place.", "Measured on UO3 (phase not stated): band gap 2.3 eV.", "Measured on UO3 (P21): band gap 2.17 eV (experimental value quoted from Idriss).", "Measured: density 8.85 g/cm³ (η, X-ray).", "Measured on UO3 (orthorhombic): formation enthalpy -1223.8 kJ/mol (298 K).", "Measured on UO3 (phase not stated): formation enthalpy -3.27 eV/atom (298 K).", "Measured on UO3 (phase not stated): formation enthalpy -302 kcal/mol (298 K).", "Measured on UO3 (Pm-3m): volume 17.82 Å³/atom (diffraction)."], "notes_on_the_results": {"notes": ["Through its 7 O, U shares edges with 2 U, and corners with 6 U.", "The crystal lies 22 meV per atom above another structure of this formula, one from our own calculations in space group I4/mmm. That structure has a formation energy of −3.240 eV per atom and 18.2 Å³ per atom, and is listed with 8 atoms in its primitive cell. On its own mesh of k-points, that structure's gap is 2.1 eV in r²SCAN.", "The relaxed crystal is itself among the listed phases, one from the Materials Project, and the Materials Project or the COD lists a sample in its space group.", "No moments survive from a start with parallel spins.", "The band gap is indirect, from the zone-boundary point k = (0, 0, 0.5) to a point near k = (0.26, 0, 0). The least direct gap lies at the zone-boundary point k = (0, 0, 0.5). Here k is in the reciprocal axes of the conventional cell."]}, "run_times": {"relaxation_and_ground_state": ["The learned potential PET-OMat, first guess at the structure, which DFT may not use (16 atoms): 7 s on 4 vCPUs (AMD EPYC).", "r²SCAN single point, 3 runs (16 atoms): from 24 s (36 k-points) to 70 s (54 k-points, spin-polarised) on 4 vCPUs (AMD EPYC), summing to 2.5 min.", "r²SCAN relaxation (16 atoms, 54 k-points, 8 steps): 1.8 min on 4 vCPUs (AMD EPYC).", "r²SCAN single point with band energies (16 atoms, 54 k-points, bands at 73 k-points): 27 s on 16 vCPUs (Intel Xeon).", "r²SCAN single point with band energies (16 atoms, 54 k-points, bands at 15 k-points): 34 s on 4 vCPUs (AMD EPYC).", "r²SCAN+SOC single point with band energies, 2 runs (16 atoms, 36 k-points): 46 s (bands at 14 k-points) and 7.2 min (with a search for the band edges over many further k-points) on 16 vCPUs (AMD EPYC).", "Together these used 2.6 vCPU-hours."]}}